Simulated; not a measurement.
{"formula": "ZnSnO3", "space_group": "R3c", "property": "orbital make-up of the electronic states", "method": {"name": "r²SCAN, with Löwdin's projections of the states", "program": "our DFT code", "known_error": "In our tests on 61 crystals, our DFT code and VASP agreed within 0.05 eV on a centre and 1 point on a share nine times in ten, but another choice of orbitals often changes a share by 10 to 60% of itself, and typically moves a centre by 0.1 eV, or by 0.3 for an early metal's d and 0.7 for a metal's p."}, "notes": ["Our DFT code projects the states on free atoms' orbitals, made orthogonal by Löwdin's method, and our own script averages over energy, so counts and shares are approximate.", "A shell's centre is the mean energy of the middle 80% of its filled states, over all its element's atoms, and its marks are the means around their 10% and 90% points. Its count includes its share of the bonds, so a formally empty shell has one too.", "What a shell has below the lowest energy that is counted, as in the 2s bands of N, O and F, is left out, so its count can be short.", "In our tests against measurement (in arXiv:1505.05245 and arXiv:2007.11150), r²SCAN put the d states of Zn and Cd 1.6 to 3.2 eV too high.", "Energies are from the valence-band top, and states are counted down to −12 eV, or −17 for Zn 3d and Sn 5s. A shell may have gaps between its marks, so its centre is a mean and needn't be a level. Weight in a distant band can pull a mark far out, and the centre too.", "The shares of the highest filled and the lowest empty state are means over any states that are degenerate with them. Those within 0.3 eV can differ, since a flatter band nearby can outweigh that state.", "These states are calculated without spin–orbit coupling, which would split Sn 5p.", "The remaining notes are on the crystal's structure and ground state.", "The gap of an oxide of Zn, Cd, In or tetravalent Sn in r²SCAN is often half the real one."], "caution": "Some of these results are doubtful; see the notes after them.", "values": {"filled_shells": {"Zn 3d": {"electrons_per_atom": 10.0, "centre_eV": -4.13, "lower_mark_eV": -5.1, "upper_mark_eV": -2.0}, "Sn 5s": {"electrons_per_atom": 0.6, "centre_eV": -6.54, "lower_mark_eV": -7.8, "upper_mark_eV": -3.5}, "Sn 5p": {"electrons_per_atom": 0.9, "centre_eV": -4.08, "lower_mark_eV": -6.0, "upper_mark_eV": -1.9}, "O 2p": {"electrons_per_atom": 5.1, "centre_eV": -2.46, "lower_mark_eV": -5.6, "upper_mark_eV": -0.4}}, "shares_within_0.3_eV_of_the_valence_band_top_percent": {"O 2p": 84, "Zn 3d": 14, "the rest": 2}, "shares_within_0.3_eV_of_the_conduction_band_bottom_percent": {"Sn 5s": 36, "O 2p": 11, "Sn 5p": 1, "the rest": 53}, "shares_of_the_highest_filled_state_percent": {"O 2p": 82, "Zn 3d": 17, "the rest": 1}, "shares_of_the_lowest_empty_state_percent": {"Sn 5s": 37, "O 2p": 6, "the rest": 57}}, "structure": {"cell": {"a": 5.27, "c": 14.021}, "sites": [["Zn", "6a", 0, 0, 0], ["Sn", "6a", 0, 0, 0.2179], ["O", "18b", 0.0358, 0.3569, 0.2876]], "relaxed_in": "r²SCAN", "starting_structure": "a calculated one from the Materials Project"}, "ground_state": {"method": "r²SCAN", "program": "our DFT code", "energy_above_hull_meV_per_atom": 32, "magnetic_order": "none"}, "notes_on_the_results": {"notes": ["The rest of the states lies in shells that aren't named, such as most elements' outer s, or in no orbital, as between the atoms. At the conduction-band bottom it is so large that the named shells are a poor description. Most metals' empty p shells aren't projected on, so their neighbours' counts and shares take in part of that weight.", "The remaining notes are on the crystal's structure and ground state.", "Only estimates put some other structures of this formula higher, so one may still be lower. They rest partly on a stored DFT result in VASP's r²SCAN+rVV10, shifted by a fit to the scale of our DFT code's r²SCAN, and partly on a structure that a learned potential relaxed, and DFT didn't."]}, "run_times": {"this_property": ["Our DFT code, r²SCAN single point with density of states (10 atoms, 6×6×6 k-mesh, 13×13×13 k-mesh for the density of states): 8 s on 16 vCPUs (AMD EPYC)."]}}